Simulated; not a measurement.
{"formula": "BaAgO2", "space_group": "Cmcm", "property": "Bader charges", "method": {"name": "r²SCAN, with Bader's analysis of the density", "program": "our DFT code", "known_error": "In our tests on over 100 crystals, our DFT code's and VASP's mean charges of an element differed by 0.01 e in the median, and by about 0.3 e at most, in perchlorates, where our DFT code's match a calculation with all the electrons."}, "notes": ["Sites are numbered by element in the order of the structure's list, and are given only where an element's atoms differ by 0.05 e or more.", "A Bader charge is not an oxidation state: in a salt it's usually smaller, and in an alloy it also counts how the atoms share the space.", "Our own script averages the atoms' charges, and gives any maximum of the density on a bond between two like atoms of a non-metal or metalloid to those atoms.", "Electrons between the atoms, as in an electride, count as an atom's unless the density has a maximum there."], "caution": "The crystal's structure or ground state is in some doubt; see the notes after the results.", "structure": {"cell": {"a": 3.839, "b": 17.424, "c": 4.328}, "sites": [["Ag", "4c", 0, 0.0628, 0.25], ["Ba", "4c", 0, 0.3317, 0.25], ["O", "4c", 0, 0.1824, 0.25], ["O", "4c", 0, 0.9417, 0.25]], "relaxed_in": "r²SCAN", "starting_structure": "a calculated one from the Materials Project"}, "values": {"mean_charges_e": {"Ag": 0.81, "Ba": 1.54, "O": -1.17}, "charges_of_unlike_sites_e": {"O1": -1.28, "O2": -1.07}, "mean_basin_volumes_Å3": {"Ag": 18.8, "Ba": 24.1, "O": 14.7}}, "ground_state": {"method": "r²SCAN", "program": "our DFT code", "energy_above_hull_meV_per_atom": 52, "magnetic_order": "none"}, "notes_on_the_results": {"notes": ["The remaining notes are on the crystal's structure and ground state.", "The crystal lies 52 meV per atom above another structure of this formula, one built by analogy with a form of CaAgO₂, in space group P4/mmm.", "By the formula's charges, there are holes on its Ag or its anions, which r²SCAN may spread too far. So the real crystal may have moments or a gap, as most other salts with such holes do in our calculations."]}, "run_times": {"this_property": ["Our DFT code, r²SCAN single point with Bader charges (8 atoms, 640 k-points): 19 s on 4 vCPUs (Intel Xeon)."]}}